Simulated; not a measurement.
{"formula": "Ba6Pt2Au", "space_group": "P-31m", "property": "relaxed structure and formation energy", "method": {"name": "r²SCAN+rVV10", "program": "our DFT code", "known_error": "On layered crystals in our tests, it missed measured formation enthalpies by 0.08 eV per atom and volumes by 1.9% on average. Its competing phases and elements may have used any of our builds. Put on one zero, their energies agreed within 0.13 meV per atom in nine of ten, but about one magnetic run in fifty ended in another state."}, "notes": ["A learned potential took the relaxation's first steps, and DFT finished it. No distortion of lower symmetry was looked for, except any that an order of spins or orbitals brings, so the crystal may be unstable against one.", "The values with spin–orbit coupling rest on a further run, with no atom moved. All the others leave it out. In our tests on six compounds, our DFT code and VASP differed by 0.01 eV per atom on average in the coupling's effect on the formation energy.", "The hull is built from a list of measured and predicted phases of these elements, in the same method. Most of those were relaxed by a learned potential and then loosely by DFT, which in a few left the potential's cell as it was.", "In our tests the cohesive energies of 22 transition metals missed by 0.4 eV per atom on average, and a compound carries its elements' errors in proportion.", "The states at the Fermi level are averaged over about 0.1 eV.", "The formation energy is relative to bcc Ba, fcc Pt and fcc Au.", "Our list of phases has no other structure of this formula, so none was compared."], "structure": {"cell": {"a": 7.957, "c": 7.546}, "sites": [["Ba", "6k", 0.3461, 0, 0.2265], ["Pt", "2c", "1/3", "2/3", 0], ["Au", "1a", 0, 0, 0]], "relaxed_in": "r²SCAN+rVV10", "before_relaxation": {"source": "a calculated one from the Alexandria database", "space_group": "P-31m", "cell": {"a": 8.11, "c": 7.564}, "sites": [["Ba", "6k", 0.3464, 0, 0.2272], ["Pt", "2c", "1/3", "2/3", 0], ["Au", "1a", 0, 0, 0]]}}, "values": {"formation_energy_eV_per_atom": -0.623, "energy_above_hull_meV_per_atom": 5, "cohesive_energy_eV_per_atom": 3.89, "band_gap_eV": 0.0, "states_at_fermi_level_per_eV_per_atom": 0.64, "unenhanced_sommerfeld_coefficient_mJ_per_K2_per_mol_of_atoms": 1.5, "density_g_per_cm3": 5.66, "volume_Å3_per_atom": 45.97, "magnetic_order": "none", "formation_energy_with_spin_orbit_eV_per_atom": -0.588, "band_gap_with_spin_orbit_eV": 0.0, "states_at_fermi_level_with_spin_orbit_per_eV_per_atom": 0.62, "dimensions_of_bonding": 2, "is_polar": false, "nearest_neighbours_Å": {"Ba–Pt": 3.11, "Ba–Au": 3.24}, "neighbours": {"Ba": "2 Pt at 3.11 Å and 1 Au at 3.24 Å", "Pt": "6 Ba at 3.11 Å [octahedron, angles 85 to 93°]", "Au": "6 Ba at 3.24 Å [octahedron, angles 85 to 95°]"}, "lowest_mixture_of_other_formulas": [{"formula": "Ba3Pt", "space_group": "R-3", "share_of_atoms": 0.444, "formation_energy_eV_per_atom": -0.534, "structure_is_from": "our own calculations"}, {"formula": "Ba2Pt", "space_group": "R-3m", "share_of_atoms": 0.333, "formation_energy_eV_per_atom": -0.668, "structure_is_from": "Alexandria"}, {"formula": "BaAu", "space_group": "Pnma", "share_of_atoms": 0.222, "formation_energy_eV_per_atom": -0.756, "structure_is_from": "the Materials Project"}], "energy_above_that_mixture_meV_per_atom": 5}, "notes_on_the_results": {"notes": ["The strongest bonds, judged by their lengths, form layers, and the shortest contact between those is Ba–Ba at 4.80 Å.", "The relaxed crystal is itself among the listed phases, one from Alexandria.", "No lower state came from starting with parallel spins."]}, "run_times": {"relaxation_and_ground_state": ["The learned potential PET-MAD, first guess at the structure, which DFT may not use (9 atoms): 11 s on 4 vCPUs (AMD EPYC).", "Our DFT code, r²SCAN+rVV10 single point, 4 runs (9 atoms): from 11 s (96 k-points, light settings) to 35 s (96 k-points, spin-polarised, light settings) on 4 vCPUs, summing to 93 s.", "Our DFT code, r²SCAN+rVV10 relaxation, 2 runs (9 atoms): 14 s (5×5×5 k-mesh, 5 steps) and 18 s (7×7×7 k-mesh, 4 steps) on 16 vCPUs (AMD EPYC).", "Our DFT code, r²SCAN+rVV10 single point with band energies (9 atoms, 150 k-points, bands at 106 k-points): 14 s on 16 vCPUs (AMD EPYC).", "Our DFT code, r²SCAN+rVV10 single point with density of states (9 atoms, 4×4×4 k-mesh, 8×8×8 k-mesh for the density of states): 10 s on 16 vCPUs (AMD EPYC).", "Our DFT code, r²SCAN+rVV10+SOC single point with density of states (9 atoms, 4×4×4 k-mesh, 8×8×8 k-mesh for the density of states): 32 s on 16 vCPUs (AMD EPYC).", "Together these used 30 vCPU-minutes."]}}